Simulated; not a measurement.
{"formula": "LaY2Mg3Ir3", "space_group": "Amm2", "property": "Bader charges", "method": {"name": "r²SCAN, with Bader's analysis of the density", "program": "our DFT code", "known_error": "In our tests on over 100 crystals, our DFT code's and VASP's mean charges of an element differed by 0.01 e in the median, and by about 0.3 e at most, in perchlorates, where our DFT code's match a calculation with all the electrons."}, "notes": ["Sites are numbered by element in the order of the structure's list, and are given only where an element's atoms differ by 0.05 e or more.", "A Bader charge is not an oxidation state: in a salt it's usually smaller, and in an alloy it also counts how the atoms share the space.", "Our own script averages the atoms' charges, and gives any maximum of the density on a bond between two like atoms of a non-metal or metalloid to those atoms.", "Electrons between the atoms, as in an electride, count as an atom's unless the density has a maximum there.", "The values leave out spin–orbit coupling."], "structure": {"cell": {"a": 4.11, "b": 12.611, "c": 7.329}, "sites": [["La", "2a", 0, 0, 0], ["Y", "4d", 0, 0.205, 0.3797], ["Mg", "2b", 0.5, 0, 0.3465], ["Mg", "4e", 0.5, 0.1228, 0.7011], ["Ir", "2a", 0, 0, 0.5776], ["Ir", "4e", 0.5, 0.1698, 0.082]], "relaxed_in": "r²SCAN", "starting_structure": "a calculated one from the Open Quantum Materials Database"}, "values": {"mean_charges_e": {"La": 1.31, "Y": 1.64, "Mg": 1.46, "Ir": -2.99}, "charges_of_unlike_sites_e": {"Ir1": -3.54, "Ir2": -2.71}, "mean_basin_volumes_Å3": {"La": 21.9, "Y": 16.1, "Mg": 6.8, "Ir": 38.5}}, "ground_state": {"method": "r²SCAN", "program": "our DFT code", "energy_above_hull_meV_per_atom": 14, "magnetic_order": "none"}, "run_times": {"this_property": ["Our DFT code, r²SCAN single point with Bader charges (9 atoms, 448 k-points): 45 s on 4 vCPUs (AMD EPYC)."]}}